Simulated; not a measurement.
{"formula": "BaAg2(CO3)2", "space_group": "P-3", "property": "Bader charges", "method": {"name": "r²SCAN+rVV10, with Bader's analysis of the density", "program": "our DFT code", "known_error": "In our tests on over 100 crystals, our DFT code's and VASP's mean charges of an element differed by 0.01 e in the median, and by about 0.3 e at most, in perchlorates, where our DFT code's match a calculation with all the electrons."}, "notes": ["A Bader charge is not an oxidation state: in a salt it's usually smaller, and in an alloy it also counts how the atoms share the space.", "Our own script averages the atoms' charges, and gives any maximum of the density on a bond between two like atoms of a non-metal or metalloid to those atoms.", "The remaining notes are on the crystal's structure and ground state.", "r²SCAN+rVV10 puts Cu's and Ag's filled d levels too high, so such a compound's gap is typically 0.8 to 1.5 eV too narrow, and can close."], "structure": {"cell": {"a": 5.559, "c": 6.161}, "sites": [["Ag", "2d", "1/3", "2/3", 0.2919], ["Ba", "1a", 0, 0, 0], ["C", "2d", "1/3", "2/3", 0.7444], ["O", "6g", 0.1117, 0.4261, 0.7451]], "relaxed_in": "r²SCAN+rVV10", "starting_structure": "a calculated one from the Alexandria database"}, "values": {"mean_charges_e": {"Ag": 0.68, "Ba": 1.67, "C": 2.33, "O": -1.28}, "mean_basin_volumes_Å3": {"Ag": 21.1, "Ba": 24.1, "C": 2.9, "O": 15.1}}, "ground_state": {"method": "r²SCAN+rVV10", "program": "our DFT code", "energy_above_hull_meV_per_atom": 121, "magnetic_order": "none"}, "run_times": {"this_property": ["Our DFT code, r²SCAN+rVV10 single point with Bader charges (11 atoms, 294 k-points): 24 s on 4 vCPUs (AMD EPYC)."]}}